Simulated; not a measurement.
{"formula": "AsOF", "space_group": "Pna2_1", "property": "Bader charges", "method": {"name": "r²SCAN+rVV10, with Bader's analysis of the density", "program": "our DFT code", "known_error": "In our tests on over 100 crystals, our DFT code's and VASP's mean charges of an element differed by 0.01 e in the median, and by about 0.3 e at most, in perchlorates, where our DFT code's match a calculation with all the electrons."}, "notes": ["A Bader charge is not an oxidation state: in a salt it's usually smaller, and in an alloy it also counts how the atoms share the space.", "Our own script averages the atoms' charges, and gives any maximum of the density on a bond between two like atoms of a non-metal or metalloid to those atoms.", "The remaining notes are on the crystal's structure and ground state.", "The gap in r²SCAN+rVV10 is typically 20 to 30% too narrow, by our tests."], "structure": {"cell": {"a": 5.852, "b": 7.756, "c": 4.292}, "sites": [["As", "4a", 0.1752, 0.0692, 0], ["O", "4a", 0.0942, 0.9219, 0.2966], ["F", "4a", 0.1008, 0.2527, 0.2228]], "relaxed_in": "r²SCAN+rVV10", "starting_structure": "a calculated one from the Alexandria database"}, "values": {"mean_charges_e": {"As": 1.93, "O": -1.21, "F": -0.72}, "mean_basin_volumes_Å3": {"As": 18.0, "O": 15.3, "F": 15.3}}, "ground_state": {"method": "r²SCAN+rVV10", "program": "our DFT code", "energy_above_hull_meV_per_atom": 18, "magnetic_order": "none"}, "notes_on_the_results": {"notes": ["The remaining notes are on the crystal's structure and ground state.", "The crystal lies 18 meV per atom above another structure of this formula, one from Alexandria in space group Cc."]}, "run_times": {"this_property": ["Our DFT code, r²SCAN+rVV10 single point with Bader charges (12 atoms, 200 k-points): 25 s on 4 vCPUs (AMD EPYC)."]}}